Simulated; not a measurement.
{"formula": "Cu7Ag", "space_group": "P4/mmm", "property": "orbital make-up of the electronic states", "method": {"name": "r²SCAN, with Löwdin's projections of the states", "program": "our DFT code", "known_error": "In our tests on 61 crystals, our DFT code and VASP agreed within 0.05 eV on a centre and 1 point on a share nine times in ten, but another choice of orbitals often changes a share by 10 to 60% of itself, and typically moves a centre by 0.1 eV, or by 0.3 for an early metal's d and 0.7 for a metal's p."}, "notes": ["Our DFT code projects the states on free atoms' orbitals, made orthogonal by Löwdin's method, and our own script averages over energy, so counts and shares are approximate.", "A shell's centre is the mean energy of the middle 80% of its filled states, over all its element's atoms, and its marks are the means around their 10% and 90% points. Its count includes its share of the bonds, so a formally empty shell has one too.", "Energies are from the Fermi level, and states are counted down to −12 eV. A shell may have gaps between its marks, so its centre is a mean and needn't be a level. Weight in a distant band can pull a mark far out, and the centre too.", "Densities of states are of both spins, and are converged to about 5%, except beside narrow peaks and in dips. Those at the Fermi level are averaged over about 0.1 eV, so beside a steep edge they take in its tail."], "caution": "Some of these results are doubtful; see the notes after them.", "structure": {"cell": {"a": 3.662, "c": 7.274}, "sites": [["Cu", "1a", 0, 0, 0], ["Cu", "1b", 0, 0, 0.5], ["Cu", "1c", 0.5, 0.5, 0], ["Cu", "4i", 0, 0.5, 0.2372], ["Ag", "1d", 0.5, 0.5, 0.5]], "relaxed_in": "r²SCAN", "starting_structure": "a calculated one from the Open Quantum Materials Database"}, "values": {"filled_shells": {"Cu 3d": {"electrons_per_atom": 9.8, "centre_eV": -2.93, "lower_mark_eV": -4.5, "upper_mark_eV": -1.8}, "Ag 4d": {"electrons_per_atom": 9.8, "centre_eV": -5.5, "lower_mark_eV": -6.4, "upper_mark_eV": -3.0}}, "states_at_the_fermi_level_per_eV_per_atom": 0.31, "mean_states_per_eV_per_atom_in_ranges_from_the_fermi_level": {"−1.5 to 0 eV": 0.32, "−0.3 to 0 eV": 0.26, "0 to 0.3 eV": 0.29, "0 to 1.5 eV": 0.27}, "shares_at_the_fermi_level_percent": {"Cu 3d": 29, "Ag 4d": 3, "the rest": 69}, "states_at_the_fermi_level_per_eV_per_atom_of_its_element": {"Cu 3d": 0.1, "Ag 4d": 0.063}}, "ground_state": {"method": "r²SCAN", "program": "our DFT code", "energy_above_hull_meV_per_atom": 57, "magnetic_order": "none"}, "notes_on_the_results": {"notes": ["Within 1.5 eV of the Fermi level the density of states, per eV and atom and averaged over about 0.1 eV, is highest (0.48) at the lower end of that range. Within 1.5 eV of the Fermi level it is lowest (0.24) at +1.05 eV.", "The rest of the states lies in shells that aren't named, such as most elements' outer s, or in no orbital, as between the atoms. At the Fermi level it is so large that the named shells are a poor description. Most metals' empty p shells aren't projected on, so their neighbours' counts and shares take in part of that weight.", "The remaining notes are on the crystal's structure and ground state.", "Another structure of this formula, one from OQMD in space group Pmmm, lies 6 meV per atom below the crystal."]}, "run_times": {"this_property": ["Our DFT code, r²SCAN single point with density of states (8 atoms, 500 k-points, 2,916-point k-mesh for the density of states): 51 s on 4 vCPUs (AMD EPYC)."]}}